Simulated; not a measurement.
{"formula": "BaMnSbF", "space_group": "P4/nmm", "property": "effective masses", "method": {"name": "r²SCAN+rVV10 without spin–orbit coupling or phonons, as the bare bands' conductivity masses, averaged over each edge's carriers at 300 K", "program": "The DFT code and BoltzTraP2 26.3.1", "known_error": "We have no test on magnets, whose masses depend strongly on the functional."}, "notes": ["A carrier's mass is the harmonic mean over directions.", "The distance to the next band is the least at one k-point, among the states within 0.1 eV of the edge.", "Spin–orbit coupling on its heavy atoms can change the masses markedly.", "Spin–orbit coupling splits a degenerate valence top, and can make the holes' density-of-states mass lighter.", "The moments are held in their order, which a real crystal may have lost at 300 K. Another order, even of nearly the same energy, can halve or double a heavy mass.", "Values are capped at 50 mₑ. A heavier mass is only rough, and the interpolation's noise can make it far too light.", "The remaining notes are on the crystal's structure and ground state.", "Without a U, the gap in r²SCAN+rVV10 of a compound with moments on an open d shell can be several times too narrow.", "With spin–orbit coupling a gap in r²SCAN+rVV10 is usually too narrow, so it needn't be nearer the real one than the gap without.", "r²SCAN+rVV10 can choose the wrong magnetic order, or give one to a crystal that really has none."], "caution": "Some of these results are doubtful; see the notes after them.", "values": {"electron_mass_mₑ": 2.1, "electron_masses_by_direction_mₑ": {"in the ab plane": 1.8, "along c": 3.0}, "electron_density_of_states_mass_mₑ": 3.6, "effective_density_of_conduction_states_at_300_K_per_cm3": 1.7e+20, "conduction_bottom_at": "M", "distance_to_the_next_conduction_band_of_its_spin_eV": 0.0, "hole_mass_mₑ": 0.61, "hole_masses_by_direction_mₑ": {"in the ab plane": 0.4, "along c": "over 50"}, "hole_density_of_states_mass_mₑ": 3.1, "effective_density_of_valence_states_at_300_K_per_cm3": 1.4e+20, "valence_top_at": "Γ", "distance_to_the_next_valence_band_of_its_spin_eV": 0.0}, "structure": {"origin_choice": 2, "cell": {"a": 4.46, "c": 9.724}, "sites": [["Ba", "2c", 0.25, 0.25, 0.3535], ["Mn", "2a", 0.75, 0.25, 0], ["Sb", "2c", 0.25, 0.25, 0.8338], ["F", "2b", 0.75, 0.25, 0.5]], "relaxed_in": "r²SCAN+rVV10", "starting_structure": "a calculated one from the Materials Project"}, "ground_state": {"method": "r²SCAN+rVV10", "program": "dft", "energy_above_hull_meV_per_atom": 0, "magnetic_order": "antiferromagnetic"}, "notes_on_the_results": {"notes": ["Two bands of one spin meet at the conduction bottom.", "Holes, whose edge lies at Γ: 0.40 mₑ in the ab plane and 330 along c, with a harmonic mean of 0.61. Their density-of-states mass, with all bands and valleys, is 3.13 mₑ. Two bands of one spin meet at the edge.", "HSE06 puts the conduction bottom at Γ, so the electrons' masses may differ from these."]}, "run_times": {"this_property": ["r²SCAN+rVV10 single point with band energies, 6 runs (8 atoms, 196 k-points, spin-polarised): from 27 s (bands at 40 k-points) to 77 s (bands at 248 k-points) on 16 vCPUs, summing to 6.1 min.", "r²SCAN+rVV10 single point with band energies (8 atoms, 196 k-points, bands at 1 k-point, spin-polarised): 51 s on 4 vCPUs (Intel Xeon).", "BoltzTraP2, band interpolation and Boltzmann transport (8 atoms, 10 bands, 695 irreducible k-points): 19 s on 4 vCPUs (Intel Xeon).", "Together these used 1.7 vCPU-hours."]}}